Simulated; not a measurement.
{"formula": "Ba2MgPd4Ge3", "space_group": "P-4m2", "property": "Bader charges", "method": {"name": "r²SCAN, with Bader's analysis of the density", "program": "our DFT code", "known_error": "In our tests on over 100 crystals, our DFT code's and VASP's mean charges of an element differed by 0.01 e in the median, and by about 0.3 e at most, in perchlorates, where our DFT code's match a calculation with all the electrons."}, "notes": ["Sites are numbered by element in the order of the structure's list, and are given only where an element's atoms differ by 0.05 e or more.", "A Bader charge is not an oxidation state: in a salt it's usually smaller, and in an alloy it also counts how the atoms share the space.", "Our own script averages the atoms' charges, and gives any maximum of the density on a bond between two like atoms of a non-metal or metalloid to those atoms.", "Electrons between the atoms, as in an electride, count as an atom's unless the density has a maximum there."], "values": {"mean_charges_e": {"Ba": 1.25, "Mg": 1.48, "Pd": -0.87, "Ge": -0.17}, "charges_of_unlike_sites_e": {"Pd1": -0.53, "Pd2": -0.55, "Pd3": -1.2, "Ge1": -0.38, "Ge2": -0.06}, "mean_basin_volumes_Å3": {"Ba": 24.9, "Mg": 7.2, "Pd": 23.9, "Ge": 20.4}}, "structure": {"cell": {"a": 4.473, "c": 10.697}, "sites": [["Ba", "2g", 0, 0.5, 0.2539], ["Mg", "1a", 0, 0, 0], ["Pd", "1c", 0.5, 0.5, 0.5], ["Pd", "1d", 0, 0, 0.5], ["Pd", "2g", 0, 0.5, 0.8666], ["Ge", "1b", 0.5, 0.5, 0], ["Ge", "2g", 0, 0.5, 0.6158]], "relaxed_in": "r²SCAN", "starting_structure": "a calculated one from the Alexandria database"}, "ground_state": {"method": "r²SCAN", "program": "our DFT code", "energy_above_hull_meV_per_atom": 75, "magnetic_order": "none"}, "run_times": {"this_property": ["Our DFT code, r²SCAN single point with Bader charges (10 atoms, 384 k-points): 55 s on 4 vCPUs (Intel Xeon)."]}}